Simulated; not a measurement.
{"formula": "PbTe", "space_group": "I4/mmm", "property": "spin–orbit splittings at the band edges", "method": {"name": "r²SCAN with spin–orbit coupling", "program": "dft", "known_error": "In our tests on 11 semiconductors with no atom heavier than tellurium, r²SCAN's split-off energies were typically 5% under the measured ones (in Carrier and Wei, arXiv:cond-mat/0403409), while its gaps are usually too narrow, and its spin splittings have had only one test against measurement (Sakano et al., arXiv:1205.3005)."}, "notes": ["The bands, and so the gap, were made self-consistent with spin–orbit coupling, with no atom moved.", "The remaining notes are on the crystal's structure and ground state.", "Without spin–orbit coupling, the gap in r²SCAN+rVV10 of a compound of Pb, Bi or Po can be far wider than the real one, as it is in PbTe and Bi₂Te₃.", "With spin–orbit coupling a gap in r²SCAN+rVV10 is usually too narrow, so it needn't be nearer the real one than the gap without."], "values": {"r²SCAN_gap_without_the_coupling_eV": 0.22, "r²SCAN_gap_with_the_coupling_eV": 0.0}, "measured": ["Measured on PbTe (cubic): band gap 0.32 eV (300 K, direct).", "Measured on PbTe (cubic, Fm-3m): band gap 0.29 eV (300 K).", "Measured on PbTe (rock salt, Fm-3m): band gap 0.19 eV (4 K, earlier experiment)."], "structure": {"cell": {"a": 4.616, "c": 13.652}, "sites": [["Pb", "4e", 0, 0, 0.1415], ["Te", "4e", 0, 0, 0.3598]], "relaxed_in": "r²SCAN+rVV10", "starting_structure": "a calculated one from the Alexandria database"}, "ground_state": {"method": "r²SCAN+rVV10", "program": "dft", "energy_above_hull_meV_per_atom": 105, "magnetic_order": "none"}, "notes_on_the_results": {"notes": ["With the coupling any gap is under 0.05 eV in this functional, so there are no band edges to tell of.", "HSE06 with the coupling keeps a gap, of 0.15 eV.", "The remaining notes are on the crystal's structure and ground state.", "The crystal lies 105 meV per atom above another structure of this formula, a measured one (COD 9011358) in space group Fm-3m.", "Spin–orbit coupling takes the ground state's density of states at the Fermi level from 0.00 to 0.05 per eV per atom."]}, "run_times": {"this_property": ["r²SCAN single point, 2 runs (4 atoms): 5 s (75 k-points) and 7 s (256 k-points) on 4 vCPUs (AMD EPYC).", "r²SCAN single point with band energies, 4 runs (4 atoms, 147 k-points): from 6 s (bands at 17 k-points) to 9 s (bands at 88 k-points) on 4 vCPUs (AMD EPYC), summing to 30 s.", "r²SCAN+SOC single point with band energies (4 atoms, 100 k-points, with a search for the band edges over many further k-points): 2.6 min on 16 vCPUs (AMD EPYC).", "Together these used 44 vCPU-minutes."]}}